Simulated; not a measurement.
{"formula": "BiAuS2", "space_group": "Cm", "property": "effective masses", "method": {"name": "r²SCAN+rVV10 without spin–orbit coupling or phonons, as the bare bands' conductivity masses, averaged over each edge's carriers at 300 K", "program": "The DFT code and BoltzTraP2 26.3.1", "known_error": "Without spin–orbit coupling, masses in compounds of Tl, Pb, Bi, Po or At can be far off, and in our tests on two lead chalcogenides were about four times the measured ones or more."}, "notes": ["A carrier's mass is the harmonic mean over directions.", "The distance to the next band is the least at one k-point, among the states within 0.1 eV of the edge.", "Spin–orbit coupling on its heavy atoms can change the masses markedly.", "Coordinates of k are in the reciprocal axes of the conventional cell.", "The remaining notes are on the crystal's structure and ground state.", "Without spin–orbit coupling, the gap in r²SCAN+rVV10 of a compound of Pb, Bi or Po can be far wider than the real one, as it is in PbTe and Bi₂Te₃.", "With spin–orbit coupling a gap in r²SCAN+rVV10 is usually too narrow, so it needn't be nearer the real one than the gap without."], "caution": "Some of these results are doubtful; see the notes after them.", "structure": {"cell": {"a": 12.49, "b": 7.554, "c": 4.172, "beta": 98.77}, "sites": [["Bi", "2a", 0, 0, 0], ["Bi", "2a", 0.4176, 0, 0.0105], ["Au", "4b", 0.162, 0.2574, 0.3761], ["S", "2a", 0.1739, 0, 0.6976], ["S", "2a", 0.6329, 0, 0.0329], ["S", "4b", 0.3971, 0.2639, 0.596]], "relaxed_in": "r²SCAN+rVV10", "starting_structure": "a calculated one from the Alexandria database"}, "values": {"electron_mass_mₑ": 0.3, "electron_masses_by_direction_mₑ": {"at 27° from [10−1]": 0.22, "at 26° from [101]": 0.3, "along b": 0.47}, "electron_density_of_states_mass_mₑ": 0.49, "effective_density_of_conduction_states_at_300_K_per_cm3": 8.6e+18, "conduction_bottom_at": "near k = (0, 0.24, 0)", "distance_to_the_next_conduction_band_eV": 0.91, "hole_mass_mₑ": 0.61, "hole_masses_by_direction_mₑ": {"at 6° from the normal to the bc plane": 0.33, "along b": 0.89, "at 6° from c": 1.5}, "hole_density_of_states_mass_mₑ": 2.2, "effective_density_of_valence_states_at_300_K_per_cm3": 8.2e+19, "valence_top_at": "Γ", "distance_to_the_next_valence_band_eV": 0.03}, "ground_state": {"method": "r²SCAN+rVV10", "program": "dft", "energy_above_hull_meV_per_atom": 69, "magnetic_order": "none"}, "notes_on_the_results": {"notes": ["HSE06 puts the valence top at zone-boundary point k = (1, 0, −0.5), so the holes' masses may differ from these.", "The remaining notes are on the crystal's structure and ground state.", "Another structure of this formula, one built by analogy with a form of AgBiS₂, in space group P3_221, lies 13 meV per atom below the crystal."]}, "run_times": {"this_property": ["r²SCAN+rVV10 single point with band energies, 5 runs (8 atoms, 48 k-points): from 10 s (bands at 88 k-points) to 17 s (bands at 320 k-points) on 16 vCPUs (AMD EPYC), summing to 70 s.", "r²SCAN+rVV10 single point with band energies (8 atoms, 48 k-points, bands at 2 k-points): 7 s on 4 vCPUs (AMD EPYC).", "BoltzTraP2, band interpolation and Boltzmann transport (8 atoms, 3 bands, 594 irreducible k-points): 7 s on 4 vCPUs (AMD EPYC).", "Together these used 20 vCPU-minutes."]}}